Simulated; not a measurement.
{"formula": "HfSnO4", "space_group": "I4_1md", "property": "relaxed structure and formation energy", "method": {"name": "r²SCAN", "program": "dft", "known_error": "On oxides and halides in our tests, it missed measured formation enthalpies by 0.07 eV per atom and volumes by 1% on average. Its competing phases and elements may have used any of our builds. Put on one zero, their energies agreed within 0.13 meV per atom in nine of ten, but about one magnetic run in fifty ended in another state."}, "notes": ["A learned potential took the relaxation's first steps, and DFT finished it. No distortion of lower symmetry was looked for, except any that an order of spins or orbitals brings, so the crystal may be unstable against one.", "The values with spin–orbit coupling rest on a further run, with no atom moved. All the others leave it out.", "The hull is built from a list of measured and predicted phases of these elements, in the same method. Most of those were relaxed by a learned potential and then loosely by DFT, which in a few left the potential's cell as it was.", "In our tests the cohesive energies of 22 transition metals missed by 0.4 eV per atom on average, and a compound carries its elements' errors in proportion.", "A label such as O1 counts that element's sites, in the structure's order.", "The formation energy is relative to hcp Hf, grey Sn and O₂ molecules.", "The gap in r²SCAN is typically 20 to 30% too narrow, by our tests."], "values": {"formation_energy_eV_per_atom": -2.786, "energy_above_hull_meV_per_atom": 50, "cohesive_energy_eV_per_atom": 6.28, "band_gap_eV": 3.02, "gap_is_direct": true, "least_direct_gap_eV": 3.02, "density_g_per_cm3": 8.09, "volume_Å3_per_atom": 12.36, "magnetic_order": "none", "formation_energy_with_spin_orbit_eV_per_atom": -2.78, "band_gap_with_spin_orbit_eV": 3.02, "least_direct_gap_with_spin_orbit_eV": 3.02, "dimensions_of_bonding": 3, "is_polar": true, "nearest_neighbours_Å": {"Hf–O": 2.07, "Sn–O": 2.07}, "neighbours": {"Hf": "6 O (2 at 2.07, 2 at 2.08 and 2 at 2.10 Å) [HfO₆ octahedron, angles 78 to 102°]", "Sn": "6 O (4 at 2.07 and 2 at 2.08 Å) [SnO₆ octahedron, angles 79 to 101°]", "O1": "2 Sn at 2.07 and 2.08 Å and 1 Hf at 2.10 Å", "O2": "1 Sn at 2.07 Å and 2 Hf at 2.07 and 2.08 Å"}, "shortest_distances_of_other_pairs_Å": {"Hf–Sn": 3.2, "Hf–Hf": 3.76, "Sn–Sn": 3.76}, "lowest_mixture_of_other_formulas": [{"formula": "HfO2", "space_group": "P2_1/c", "share_of_atoms": 0.5, "formation_energy_eV_per_atom": -3.802, "structure_is_from": "the Materials Project"}, {"formula": "SnO2", "space_group": "P4_2/mnm", "share_of_atoms": 0.5, "formation_energy_eV_per_atom": -1.869, "structure_is_from": "the Materials Project"}], "energy_above_that_mixture_meV_per_atom": 50}, "structure": {"cell": {"a": 6.788, "c": 6.439}, "sites": [["Hf", "4a", 0, 0, 0], ["Sn", "4a", 0, 0, 0.4966], ["O", "8b", 0, 0.1952, 0.7461], ["O", "8b", 0, 0.1949, 0.25]], "relaxed_in": "r²SCAN", "before_relaxation": {"source": "a calculated one from the Alexandria database", "space_group": "I4_1md", "cell": {"a": 6.854, "c": 6.489}, "sites": [["Hf", "4a", 0, 0, 0], ["Sn", "4a", 0, 0, 0.4956], ["O", "8b", 0, 0.1942, 0.7478], ["O", "8b", 0, 0.1954, 0.2472]]}}, "notes_on_the_results": {"notes": ["Through its 6 O, Hf shares edges with 2 Sn, and corners with 4 Hf (Hf–O–Hf 129°) and 4 Sn. Through its 6 O, Sn shares edges with 2 Hf, and corners with 4 Hf and 4 Sn (Sn–O–Sn 130°).", "Learned potentials relaxed some other structures of this formula and put them higher, and DFT didn't calculate them, so one may still be lower. The nearest is in space group I4_1/a, and is estimated to lie about 50 meV per atom higher.", "The relaxed crystal is itself among the listed phases, one from Alexandria.", "No moments survive from a start with parallel spins.", "The band gap is direct, at Γ."]}, "run_times": {"relaxation_and_ground_state": ["The learned potential PET-MAD, first guess at the structure, which DFT may not use (12 atoms): 14 s on 4 vCPUs (AMD EPYC).", "r²SCAN single point, 3 runs (12 atoms): from 6 s (45 k-points) to 15 s (256 k-points) on 4 vCPUs (AMD EPYC), summing to 33 s.", "r²SCAN relaxation (12 atoms, 4×4×4 k-mesh, 5 steps): 11 s on 4 vCPUs (AMD EPYC).", "r²SCAN single point with band energies, 2 runs (12 atoms, 4×4×4 k-mesh): 8 s (bands at 3 k-points) and 15 s (bands at 60 k-points) on 4 vCPUs (AMD EPYC).", "r²SCAN+SOC single point with band energies (12 atoms, 45 k-points, bands at 8 k-points): 20 s on 4 vCPUs (AMD EPYC).", "Together these used 6.7 vCPU-minutes."]}}